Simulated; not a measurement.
{"property": "how strain changes a hop's barrier", "host": "α-quartz", "formula": "SiO2", "defect": "an interstitial F", "symbol": "F_i", "method": "Plane-wave PAW DFT, in a supercell of 144 sites with one k-point away from Γ, Gaussian smearing of 0.01 eV and no symmetry, at 0 K and without vibrations, dispersion or spin–orbit coupling. The starts are the lowest form and the highest saddle of the lowest path for long-range travel that a search with elastic bands had found in r²SCAN, without strain and with an older build. r²SCAN relaxed the atoms to 0.005 eV/Å without strain, and to 0.01 at each strain of the series. The saddle, to twice those forces, came from a minimum-mode search that tested its curvature and order once but not its ends, and was mostly followed by relaxations across that mode and our own Newton steps along it. HSE06 and PBEsol each moved the atoms again, without strain. Each method has its own lattice and elastic constants, and its cutoff's middle is 570 eV in r²SCAN, 510 eV in HSE06 and 510 eV in PBEsol. Each relaxed cell was searched for lower electronic states. A strained one starts from the unstrained structure and magnetic order, so another form may come lower under strain. Dipoles come from the stress less the perfect supercell's, averaged over the defect's own symmetry. Charged formation energies have Kumagai and Oba's correction, with r²SCAN's static permittivity and its slope in the strain. Their dipoles take the band edge's own slope, in place of the program's estimated offset. A barrier is a plain difference of energies.", "known_error": "This kind missed its check against measurements. The main methods missed five measured migration volumes, all small, by 93% of their mean size on average. Only one was in a host with a gap, germanium, where r²SCAN has the right sign but over twice the size. No saddle's anisotropy was checked. A migration volume can depend on the supercell's size, mostly in oxides and Ge. In r²SCAN a larger supercell changed 13 of 77 migration volumes by over 10% and 0.5 Å³, with a median of 19% among those. Ten of them were among the 32 in oxides, and two among the five in Ge.", "definitions": "Strain and stress are positive in tension. The conventional cell's a lies along x and its b in the plane of x and y, and tensors are listed as xx, yy, zz, yz, xz and xy. The elastic dipole is minus the formation energy's slope in the strain, with the atoms' chemical potentials fixed. The relaxation volume is that energy's slope in the pressure, where 1 Å³ is 6.24 meV/GPa. It's the crystal's change of volume at a fixed number of sites. An atom's listed neighbours are only its nearest, and may leave out bonds that are over about a tenth longer. A charged defect's values depend on where its electrons go, and have the Fermi level tied to the valence band's top unless they name the conduction band. Where a strain splits either edge, dipoles and slopes take its mean. The barrier is the saddle's energy over the lowest form's, which needn't lie beside it, and leaves out the defect's formation. The migration dipole is the saddle's less the mean over the lowest form's orientations, and a positive migration volume means that pressure raises the barrier. Under biaxial strain the crystal is a film on the named plane with a free face, and under uniaxial stress a bar along the named direction with free sides, both by linear elasticity. Slopes are for the printed orientation under each equivalent plane or direction. The series takes at each sign the one that lowers the energy most, as if the defect could turn, and does so for the form and the saddle separately, so it gives the easiest copy of this hop, which needn't be enough for long-range travel. The barrier's slopes hold only while a strain splits the lowest form's orientations by less than kT.", "notes": ["In this host relaxation volumes, and the slopes that follow from them, can depend on the supercell's size. In r²SCAN a larger supercell changed 5 of 14 tested states' relaxation volumes in this host by 12 to 26%.", "Another saddle on the path lay within 0.15 eV of this one, and could become the highest under strain.", "Another form lay within 0.15 eV of the lowest, and could fall below it under strain.", "Another path's top lay within 0.15 eV of this saddle, and could come lower under strain.", "This charge needn't be the stable one at a given Fermi level.", "Without strain, one such path runs only along one line, or any equivalent one, and the search found none as low that spreads further.", "At a biaxial strain of +2% in r²SCAN, the lowest form may have changed its form, as an atom moved 0.44 Å."], "host_crystal": {"space_group": "P3_221", "a_b_c_Å": {"r²SCAN": [4.919, 4.919, 5.416], "HSE06": [4.982, 4.982, 5.467], "PBEsol": [4.949, 4.949, 5.441]}, "volume_per_atom_Å3": {"r²SCAN": 12.61, "HSE06": 13.06, "PBEsol": 12.82}, "bulk_modulus_GPa": {"r²SCAN": 38, "HSE06": 32, "PBEsol": 31}, "elastic_constants_in_r²SCAN_GPa": {"C11": 86, "C12": 9, "C13": 12, "C14": 18, "C24": -18, "C33": 106, "C44": 59, "C56": 18, "C66": 39}, "band_gap_eV": {"r²SCAN": 6.61, "HSE06": 7.7, "PBEsol": 5.73}, "gap_under_pressure_meV_per_GPa": {"r²SCAN": 93.1, "HSE06": 105.0, "PBEsol": 78.1}}, "lowest_form": {"charge": -1, "net_spin_μB": 0, "structure_in_r²SCAN": {"point_group_within_0.1_Å": "1", "in_words": "One F lies between the sites, with 1 Si at 1.71 Å. The host's other largest moves are O by 0.37 Å and Si by 0.32 Å.", "nearest_atoms_Å": ["F 0.00 0.00 0.00", "Si -0.24 1.57 -0.64", "O -1.47 1.69 0.46"]}, "Bader_charges_and_volumes_in_r²SCAN": "F -0.89 e and 12.8 Å³; the perfect host's O -1.68 e and 17.6 Å³; the perfect host's Si +3.37 e and 2.7 Å³", "elastic_dipole_eV": {"r²SCAN": [9.6, 1.2, 5.3, 3.1, -0.6, -0.1], "HSE06": [11.0, 1.0, 5.6, 0.9, -0.2, 0.4], "PBEsol": [8.8, 0.8, 4.6, 2.9, -0.5, -0.1]}, "relaxation_volume_Å3": {"r²SCAN": 22.6, "HSE06": 29.4, "PBEsol": 24.6}, "relaxation_volume_with_the_Fermi_level_at_the_conduction_band_Å3": {"r²SCAN": 7.7, "HSE06": 12.6, "PBEsol": 12.1}}, "saddle": {"charge": -1, "net_spin_μB": 0, "structure_in_r²SCAN": {"point_group_within_0.1_Å": "2", "in_words": "One F lies between the sites, with 1 Si at 1.66 Å. One O has 2 Si at 1.59 to 1.73 Å, and lies 0.68 Å from a site of O, which in the perfect crystal has 2 neighbours at a mean 1.61 Å. The host's other largest moves are O by 0.68 Å and O by 0.31 Å.", "nearest_atoms_Å": ["O 0.04 0.83 0.78", "F -0.04 -0.83 -0.78", "Si -1.49 0.69 1.14", "Si 0.80 0.59 -0.76", "O 1.41 0.06 -2.29", "O -1.71 1.77 2.34"]}, "Bader_charges_and_volumes_in_r²SCAN": "F -0.89 e and 14.7 Å³; O -1.66 e and 15.2 Å³", "elastic_dipole_eV": {"r²SCAN": [3.0, 3.5, 6.5, 2.7, -4.7, 0.5], "HSE06": [3.2, 2.2, 6.4, 2.7, -4.7, -1.3], "PBEsol": [2.7, 2.9, 5.7, 2.4, -4.1, 0.2]}, "relaxation_volume_Å3": {"r²SCAN": 17.4, "HSE06": 18.8, "PBEsol": 18.7}, "relaxation_volume_with_the_Fermi_level_at_the_conduction_band_Å3": {"r²SCAN": 2.4, "HSE06": 2.0, "PBEsol": 6.2}}, "hop": {"largest_moves_between_its_ends": "F by (-2.1, 1.2, -1.5) Å", "barrier_eV": {"r²SCAN": 0.25, "HSE06": 0.3, "PBEsol": 0.21}, "migration_dipole_eV": {"r²SCAN": [-2.4, -1.9, 1.2, 2.7, -4.7, 0.5], "HSE06": [-2.8, -3.8, 0.9, 2.7, -4.7, -1.3], "PBEsol": [-2.1, -1.9, 1.1, 2.4, -4.1, 0.2]}, "migration_volume_Å3": {"r²SCAN": -5.2, "HSE06": -10.5, "PBEsol": -5.9}, "slopes_of_the_barrier": {"meV_per_%_of_biaxial_strain": {"(0 0 1)": {"r²SCAN": 46, "HSE06": 67, "PBEsol": 42}}, "meV_per_%_of_strain_under_uniaxial_stress": {"[1 0 0], [0 1 0]": {"r²SCAN": 32, "HSE06": 35, "PBEsol": 28}, "[1 1 0]": {"r²SCAN": -6, "HSE06": 27, "PBEsol": -2}}}, "classical_rates_with_an_assumed_prefactor_of_1e13_per_s": {"at_400_°C": {"log10_of_hops_per_s": {"r²SCAN": 11.1, "HSE06": 10.8, "PBEsol": 11.4}, "factor_at_1_GPa_of_pressure": {"r²SCAN": 1.8, "HSE06": 3.1, "PBEsol": 1.9}, "range_of_the_methods_in_decades": 0.6}}}, "agreement_of_the_methods": "Each of the defect's volumes and slopes has 3 methods. Of the 8 that aren't close to zero, they differ on the sign of 1 (the uniaxial slope for the barrier on [1 1 0]), and their range is a median 39% of the largest size.", "series_in_r²SCAN": {"hydrostatic_pressure": {"volume_change_%": [-1.5, 0.0, 1.5], "pressure_GPa": [0.59, 0.0, -0.55], "lowest_form": {"mean_distance_from_F_to_its_1_nearest_Si_Å": [1.71, 1.711, 1.712]}, "saddle": {"mean_distance_from_F_to_its_1_nearest_Si_Å": [1.659, 1.657, 1.656]}, "barrier_eV": [0.23, 0.248, 0.267]}, "biaxial_strain_on_(0 0 1)": {"strain_%": [-2.0, -1.0, 0.0, 1.0, 2.0], "stress_GPa": [-2.01, -0.96, 0.0, 0.89, 1.7], "volume_change_per_unit_strain": 1.77, "lowest_form": {"mean_distance_from_F_to_its_1_nearest_Si_Å": [1.705, 1.708, 1.711, 1.713, 1.707]}, "saddle": {"mean_distance_from_F_to_its_1_nearest_Si_Å": [1.658, 1.658, 1.657, 1.657, 1.656]}, "barrier_eV": [0.169, 0.205, 0.248, 0.298, 0.364]}, "uniaxial_stress_along_[1 0 0]_unless_another_is_named": {"strain_%": [-1.0, 0.0, 1.0], "stress_GPa": [-0.77, 0.0, 0.77], "volume_change_per_unit_strain": 0.74, "lowest_form": {"direction": ["[1 1 0]", null, "[1 0 0]"], "mean_distance_from_F_to_its_1_nearest_Si_Å": [1.711, 1.711, 1.712]}, "saddle": {"direction": ["[1 0 0]", null, "[1 1 0]"], "mean_distance_from_F_to_its_1_nearest_Si_Å": [1.659, 1.657, 1.659]}, "barrier_eV": [0.229, 0.248, 0.293]}}, "run_times": ["r²SCAN relaxation and search for lower states of the perfect supercell, in the DFT code (144 atoms): 97 s on 8 vCPUs (AMD EPYC).", "r²SCAN relaxation and search for lower states, in the DFT code (145 atoms): 84 s on 8 vCPUs (AMD EPYC).", "r²SCAN relaxations and searches for lower states under strain of the perfect supercell, in the DFT code, 4 runs (144 atoms): 152 to 279 s each on 8 vCPUs (AMD EPYC).", "r²SCAN relaxations and searches for lower states under strain, in the DFT code (145 atoms): 836 s on 8 vCPUs (AMD EPYC).", "r²SCAN saddle search and search for lower states, in the DFT code (145 atoms): 360 s on 8 vCPUs (AMD EPYC).", "r²SCAN saddle searches and searches for lower states under strain, in the DFT code (145 atoms): 580 s on 8 vCPUs (AMD EPYC).", "HSE06 relaxation and search for lower states of the perfect supercell, in the DFT code (144 atoms): 24 s on one H200.", "HSE06 relaxation and search for lower states, in the DFT code (145 atoms): 22 s on one H200.", "HSE06 saddle search and search for lower states, in the DFT code (145 atoms): 31 s on one H200.", "PBEsol relaxation and search for lower states of the perfect supercell, in the DFT code (144 atoms): 44 s on 8 vCPUs (AMD EPYC).", "PBEsol relaxation and search for lower states, in the DFT code (145 atoms): 51 s on 8 vCPUs (AMD EPYC).", "PBEsol saddle search and search for lower states, in the DFT code (145 atoms): 62 s on 8 vCPUs (AMD EPYC)."]}